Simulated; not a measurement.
{"formula": "ZrPdAuAl", "space_group": "P6_3mc", "property": "orbital make-up of the electronic states", "method": {"name": "r²SCAN, with Löwdin's projections of the states", "program": "our DFT code", "known_error": "In our tests on 61 crystals, our DFT code and VASP agreed within 0.05 eV on a centre and 1 point on a share nine times in ten, but another choice of orbitals often changes a share by 10 to 60% of itself, and typically moves a centre by 0.1 eV, or by 0.3 for an early metal's d and 0.7 for a metal's p."}, "notes": ["Our DFT code projects the states on free atoms' orbitals, made orthogonal by Löwdin's method, and our own script averages over energy, so counts and shares are approximate.", "A shell's centre is the mean energy of the middle 80% of its filled states, over all its element's atoms, and its marks are the means around their 10% and 90% points. Its count includes its share of the bonds, so a formally empty shell has one too.", "Energies are from the Fermi level, and states are counted down to −12 eV, or −17 for Zr 4d and Al 3p. A shell may have gaps between its marks, so its centre is a mean and needn't be a level. Weight in a distant band can pull a mark far out, and the centre too.", "Densities of states are of both spins, and are converged to about 5%, except beside narrow peaks and in dips. Those at the Fermi level are averaged over about 0.1 eV, so beside a steep edge they take in its tail.", "The rest of the states lies in shells that aren't named, such as most elements' outer s, or in no orbital, as between the atoms. Most metals' empty p shells aren't projected on, so their neighbours' counts and shares take in part of that weight.", "These states are calculated without spin–orbit coupling, which would split Au 5d."], "structure": {"cell": {"a": 4.367, "c": 8.576}, "sites": [["Zr", "2b", "1/3", "2/3", 0], ["Pd", "2b", "1/3", "2/3", 0.3349], ["Au", "2b", "1/3", "2/3", 0.6646], ["Al", "2a", 0, 0, 0.262]], "relaxed_in": "r²SCAN", "starting_structure": "a calculated one from the Open Quantum Materials Database"}, "values": {"filled_shells": {"Zr 4d": {"electrons_per_atom": 2.9, "centre_eV": -2.69, "lower_mark_eV": -6.5, "upper_mark_eV": -0.4}, "Pd 4d": {"electrons_per_atom": 9.2, "centre_eV": -3.95, "lower_mark_eV": -6.0, "upper_mark_eV": -2.7}, "Au 5d": {"electrons_per_atom": 9.5, "centre_eV": -5.85, "lower_mark_eV": -6.7, "upper_mark_eV": -3.7}, "Al 3p": {"electrons_per_atom": 2.5, "centre_eV": -3.34, "lower_mark_eV": -6.9, "upper_mark_eV": -0.7}}, "states_at_the_fermi_level_per_eV_per_atom": 0.63, "mean_states_per_eV_per_atom_in_ranges_from_the_fermi_level": {"−1.5 to 0 eV": 0.46, "−0.3 to 0 eV": 0.35, "0 to 0.3 eV": 0.62, "0 to 1.5 eV": 0.42}, "shares_at_the_fermi_level_percent": {"Zr 4d": 48, "Al 3p": 23, "Pd 4d": 15, "Au 5d": 7, "the rest": 7}, "states_at_the_fermi_level_per_eV_per_atom_of_its_element": {"Zr 4d": 1.22, "Pd 4d": 0.38, "Au 5d": 0.19, "Al 3p": 0.57}}, "ground_state": {"method": "r²SCAN", "program": "our DFT code", "energy_above_hull_meV_per_atom": 46, "magnetic_order": "none"}, "notes_on_the_results": {"notes": ["Within 1.5 eV of the Fermi level the density of states, per eV and atom and averaged over about 0.1 eV, is highest (0.99) at the upper end of that range. Within 1.5 eV of the Fermi level it is lowest (0.19) at +1.15 eV."]}, "run_times": {"this_property": ["Our DFT code, r²SCAN single point with density of states (8 atoms, 324 k-points, 2,312-point k-mesh for the density of states): 58 s on 4 vCPUs (AMD EPYC)."]}}